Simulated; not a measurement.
{"formula": "SrS", "space_group": "Fm-3m", "property": "relaxed structure and ground state", "method": {"name": "r²SCAN0", "program": "dft", "in_general": "The crystal is relaxed with density functional theory in a plane-wave PAW code, using r²SCAN0, a hybrid of r²SCAN with a quarter of exact exchange, with spin. DFT starts from a learned potential's guess (PET-MAD or PET-OMat) where that lies near the starting structure, and from the starting structure too where the guess goes far. A few collinear magnetic orders are tried wherever a moment survives, and the relaxation keeps the starting symmetry unless such an order lowers it. All this is at 0 K, for perfectly ordered crystals, without zero-point energy, spin–orbit coupling, a Hubbard U or long-range dispersion forces. Here r²SCAN relaxes each crystal first and searches its magnetic orders. r²SCAN0 then relaxes it again on a coarser k-mesh, and its energy is corrected to the usual mesh by the change that r²SCAN shows between the two. In HSE06, where we tested it, that leaves an error of about 2 meV per atom in an insulator, and up to 20 in a metal. Where both functionals give a crystal no moments and a gap of over 0.15 eV, and r²SCAN shows that the coarser mesh displaces its structure, that is corrected in the same way."}, "structure": {"cell": {"a": 6.032}, "sites": [["Sr", "4a", 0, 0, 0], ["S", "4b", 0.5, 0.5, 0.5]], "relaxed_in": "r²SCAN0", "starting_structure": "a measured one from the Crystallography Open Database", "before_relaxation": {"space_group": "Fm-3m", "cell": {"a": 6.019}, "sites": [["Sr", "4a", 0, 0, 0], ["S", "4b", 0.5, 0.5, 0.5]]}}, "values": {"volume_Å3_per_atom": 27.44, "density_g_per_cm3": 3.62, "formation_energy_eV_per_atom": -2.536, "band_gap_eV": 4.4, "least_direct_gap_eV": 4.95, "magnetic_order": "none"}, "measured": ["Measured at an unlisted temperature: a = 6.019 Å (Rutt et al., Chemical Communications, 2006; COD 7101265). The relaxed volume is 0.7% larger."], "notes_on_the_results": {"notes": ["Relaxed SrS: space group Fm-3m, 2 atoms in the primitive cell, 27.44 Å³ per atom, 3.62 g/cm³", "Neighbours: Sr has 6 S at 3.02 Å [SrS₆ octahedron]. S has 6 Sr at 3.02 Å.", "Formation energy: −2.536 eV per atom, from fcc Sr (space group Fm-3m, ferromagnetic in the lowest state that our search found in r²SCAN0, unlike the real metal) and orthorhombic S₈ (space group Fddd).", "Magnetism: no moments.", "r²SCAN had relaxed the crystal to 27.59 Å³ per atom.", "Band gap (r²SCAN0): 4.40 eV, indirect, from Γ to X. The least direct gap is 4.95 eV, at X. On this structure r²SCAN's gap is 2.91 eV, and its least direct gap is 3.39 eV."]}, "run_times": {"this_calculation": ["r²SCAN single point, 4 runs (2 atoms): from 1 s (9×9×9 k-mesh) to 3 s (6×6×6 k-mesh, spin-polarised) on 4 vCPUs (Intel Xeon), summing to 6 s.", "r²SCAN relaxation (2 atoms, 6×6×6 k-mesh, 4 steps): 2 s on 4 vCPUs (Intel Xeon).", "r²SCAN0 relaxation (2 atoms, 5×5×5 k-mesh, 4 steps): 52 s on 16 vCPUs (Intel Xeon).", "r²SCAN single point with band energies, 2 runs (2 atoms, 6×6×6 k-mesh): 1 s (bands at 46 k-points) and 1 s (bands at 6 k-points) on 4 vCPUs (Intel Xeon).", "r²SCAN0 single point (2 atoms, 6×6×6 k-mesh): 7 s on 16 vCPUs (Intel Xeon).", "Together these used 16 vCPU-minutes."]}}